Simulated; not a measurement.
{"formula": "Hf3CuAl3Ge2", "space_group": "P-62m", "property": "Bader charges", "method": {"name": "r²SCAN, with Bader's analysis of the density", "program": "our DFT code", "known_error": "In our tests on over 100 crystals, our DFT code's and VASP's mean charges of an element differed by 0.01 e in the median, and by about 0.3 e at most, in perchlorates, where our DFT code's match a calculation with all the electrons."}, "notes": ["A Bader charge is not an oxidation state: in a salt it's usually smaller, and in an alloy it also counts how the atoms share the space.", "Our own script averages the atoms' charges, and gives any maximum of the density on a bond between two like atoms of a non-metal or metalloid to those atoms.", "Electrons between the atoms, as in an electride, count as an atom's unless the density has a maximum there.", "The values leave out spin–orbit coupling."], "values": {"mean_charges_e": {"Hf": 1.33, "Cu": -2.78, "Al": 1.17, "Ge": -2.36}, "mean_basin_volumes_Å3": {"Hf": 15.3, "Cu": 22.6, "Al": 10.0, "Ge": 25.4}}, "structure": {"cell": {"a": 6.756, "c": 3.776}, "sites": [["Hf", "3f", 0.3912, 0, 0], ["Cu", "1a", 0, 0, 0], ["Al", "3g", 0.7578, 0, 0.5], ["Ge", "2d", "1/3", "2/3", 0.5]], "relaxed_in": "r²SCAN", "starting_structure": "a calculated one from the Alexandria database"}, "ground_state": {"method": "r²SCAN", "program": "our DFT code", "energy_above_hull_meV_per_atom": 28, "magnetic_order": "none"}, "run_times": {"this_property": ["Our DFT code, r²SCAN single point with Bader charges (9 atoms, 832 k-points): 65 s on 4 vCPUs (AMD EPYC)."]}}